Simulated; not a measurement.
{"fragment": "CHCHCCO", "formula": "C4H2O", "face": "Cu(111)", "about": "Part of a network of reactions for the thermal atomic layer deposition of Cu on itself. The slab was cut from the crystal at rev-vdW-DF2's lattice (a = 3.608 Å), and is 6.2 Å thick, with its lowest 50% of atoms held. In rev-vdW-DF2's tests of this slab with Cl, CO and an adatom, a finer k-mesh than the energies' moved an energy of adsorption by up to 0.02 eV (1.4%), a wider cell (where the site was the same) by 0.03 eV (2.2%), and more held layers by 0.04 eV (3.0%), where the percentages are of those energies' mean size.", "method": "Plane-wave PAW DFT. rev-vdW-DF2 made the structures and vibrations, from starts that learned potentials proposed, and r²SCAN+rVV10, optB88-vdW and RPBE are single points on those structures. optB88-vdW is close kin to rev-vdW-DF2, so their agreement shows little, and RPBE has no dispersion, so it binds large fragments too weakly. A star marks what is adsorbed. Each fragment is alone in its cell on a clean face, where a film that grows is crowded and rough. Energies are electronic, with no zero-point energy unless they say so. The slab is Cu64, with its lowest 32 atoms held, in a cell of 0.90 nm² by 22.5 Å, with a dipole correction. Its k-mesh is 2×2 shifted for structures and 4×4 shifted for energies, which are extrapolated from a Gaussian smearing of 0.2 eV. Each energy had a search for lower electronic states. rev-vdW-DF2's also tested for a magnet, and the other methods have spin only where it found one. Free molecules and solids were relaxed in rev-vdW-DF2 too, in cells and meshes of their own, and each method has one cutoff for them and the slab. Atoms count as bonded within 1.22 times the sum of their covalent radii plus 0.1 Å, and hollows of different stacking aren't told apart. Wavenumbers are with the slab held still, so by the reduced mass the stretch of a bond to one of its atoms is too low, by up to about half where that atom is much the lighter.", "search": "The learned potential PET-MAD relaxed 112 starts, which were made by docking it at random sites. It then tried 96 changes to the lowest. Another learned potential relaxed 144 more starts. DFT relaxed 3 of the proposed structures.", "known_errors": ["Against 9 binding energies of H, O and small molecules on Ru, Rh and Ir, derived from measurements, the mean absolute error was 0.33 eV (29% of the mean size) in rev-vdW-DF2, 0.49 (43%) in r²SCAN+rVV10, 0.33 (29%) in optB88-vdW and 0.29 (25%) in RPBE. In rev-vdW-DF2, all of them were too strong. RPBE's error is mostly that of NH₃ and two alkanes, which it binds too weakly or not at all. In rev-vdW-DF2, 7 differences between them of over 0.2 eV (0.61 on average) were 25% off, and 100% had the right sign. So rev-vdW-DF2 missed our pass mark (0.2 eV and 25%, with differences under 50% off and 85% right in sign). Trends between faces are barely tested. No measured case had a halogen, a precursor or a large ligand, or was on Mo or a compound.", "A random 75 early fragments were searched again, about three times as hard and from another seed. In rev-vdW-DF2 that found a state over 0.1 eV lower (3% of a mean formation energy) in 6 of them, by at most 0.8 eV. The larger ones among them had had about 50 to 65 starts on PET-MAD, where later ones have 112."], "first_starts_that_became_something_else_on_PET-MAD": {"cyclo[C(O)CCHCH]*": 3, "cyclo[CCCHCHO]*": 2}, "formation_energy_eV": {"reaction": "4 CH4(g) + H2O(g) → CHCHCCO* + 8 H2(g)", "rev-vdW-DF2": 6.59, "r²SCAN+rVV10": 6.98, "optB88-vdW": 6.51, "RPBE": 7.95, "range": "1.44 eV, 21% of their mean size (0.47 eV without RPBE)", "signs": "agree"}, "in_rev-vdW-DF2": {"bonded": "C to 3 Cu; C to 1 Cu; C to 2 Cu", "bonds_to_the_slab_Å": {"C1–Cu(s)": [1.98, 2.13, 2.35], "C3–Cu(s)": [2.28], "C5–Cu(s)": [2.03, 2.22]}, "own_bonds_Å": {"C1–H2": 1.1, "C1–C3": 1.39, "C3–H4": 1.1, "C3–C5": 1.46, "C5–C6": 1.33, "C6–O7": 1.17}, "bader_charge_e": -0.72, "bader_charges_e": {"C1": -0.37, "H2": 0.03, "C3": -0.03, "H4": 0.04, "C5": -0.12, "C6": 0.81, "O7": -1.08}, "work_function_eV": {"clean": 5.02, "with_it": 4.76}, "d_band_centre_of_the_bonded_atoms_when_clean_eV": -2.44, "largest_move_of_a_slab_atom_Å": 0.14, "wavenumbers_cm-1": "49 75 108 155 221 263 290 379 484 541 574 749 910 933 1149 1240 1255 1384 2054 2936 2986", "poses_and_their_eV_above_it_on_the_structures_mesh": [["C to 3 Cu; C to 1 Cu; C to 2 Cu", 0.0], ["C to 3 Cu; C to 1 Cu; C to 2 Cu", 0.03], ["C to 3 Cu; H to 1 Cu; C to 1 Cu; C to 2 Cu", 0.86]], "structure_Å": "C1 0.00 0.00 1.58; H2 -0.85 0.37 2.17; C3 1.22 0.29 2.18; H4 1.22 0.88 3.11; C5 2.52 -0.15 1.69; C6 3.59 -0.22 2.49; O7 4.52 -0.35 3.18; Cu(s) -1.48 0.95 0.01; Cu(s) -0.20 -1.30 0.10; Cu(s) 1.04 1.05 0.04; Cu(s) 3.61 0.93 0.09; Cu(s) 2.43 -1.34 0.05"}, "run_times": ["a search for a fragment's poses with the learned potential PET-MAD (71 atoms): 562 s on 16 vCPUs (Intel Xeon).", "relaxations with a learned potential, and not DFT (71 atoms): 31 s on one shared H100.", "rev-vdW-DF2 relaxation of a slab, 4 runs (64 to 71 atoms): 33 to 246 s each on 16 vCPUs (AMD EPYC, Intel Xeon).", "rev-vdW-DF2 single point on a slab, with a search for lower electronic states, 3 runs (64 to 71 atoms): 61 to 704 s each on 16 vCPUs (AMD EPYC, Intel Xeon).", "r²SCAN+rVV10 single point on a slab, with a search for lower electronic states, 2 runs (64 to 71 atoms): 156 to 340 s each on 16 vCPUs (AMD EPYC, Intel Xeon).", "optB88-vdW single point on a slab, with a search for lower electronic states, 2 runs (64 to 71 atoms): 51 to 196 s each on 16 vCPUs (AMD EPYC, Intel Xeon).", "RPBE single point on a slab, with a search for lower electronic states, 2 runs (64 to 71 atoms): 42 to 159 s each on 16 vCPUs (AMD EPYC, Intel Xeon).", "rev-vdW-DF2 force constants of an adsorbate by finite differences in the DFT code, 2 runs (71 atoms): 374 to 491 s each on 16 vCPUs (AMD EPYC, Intel Xeon)."]}